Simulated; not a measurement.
{"subject": "InGaZnO₄ with F on 1% of the O sites (4.9×10²⁰ cm⁻³)", "series": ["Dopants on 1% of the O sites of InGaZnO₄ (4.9×10²⁰ cm⁻³)", "F on O in InGaZnO₄"], "host": {"name": "InGaZnO₄", "space_group": "R3m", "conventional_vectors_ang": {"a": [-1.655, 2.867, 0.0], "b": [3.311, 0.0, 0.0], "c": [0.0, 0.0, -25.765]}, "about": "Its lattice was relaxed beforehand in our DFT code, with r²SCAN. It's a crystal with its Ga and Zn in separate layers. Real IGZO has those mixed, and in transistors is mostly amorphous.", "conduction_edge_at": "Γ", "valence_edge_at": "0.33 of the way from Γ to Z"}, "cell": {"about": "One neutral dopant in a periodic cell with the undoped lattice, so the dopants form an ordered array, all of them substitutional, with no pairs, clusters or compensating defects. It doesn't show whether so much can be dissolved, or how much of it would be active in a real sample. In particular, one neutral dopant can't form a negative DX centre by taking another's electron.", "formula": "Zn25In25Ga25O99F", "nearest_dopants_apart_ang": 12.8, "vectors_ang": [[0.0, -9.557, -8.588], [8.277, -4.779, 8.588], [-8.277, -4.779, 8.588]]}, "structure": {"method": "r²SCAN in VASP 6.6.1 (our patched build), on a k-mesh of 3×3×3, through Γ, with our own optimiser. PBEsol first relaxed 14 starts with no symmetry in a cell of 63 atoms: the dopant on each of the 4 distinct sites, and on the best one or two, with its neighbours moved out or in, with a bond broken in either of two ways, and shaken. r²SCAN then relaxed the lowest few there, each with the symmetry that it nearly had, and the best once more with no symmetry and a bond stretched. The lowest, and up to three others that might be lower at this concentration, were then relaxed in this cell. A form with less symmetry is taken only if it's lower by about 0.03 eV. In r²SCAN, a dopant whose valence differs from the replaced atom's began with a moment, and unless one is given lost it, or was lower without it. A hybrid's own relaxation, which wasn't run, might trap a carrier that this leaves free.", "site": "O 3a, beside 1 Ga and 3 Zn", "point_group": "3m", "keeps_the_site's_symmetry": true, "dopant's_move_ang": 0.21, "bonds_ang": ["Zn 2.121", "Zn 2.121", "Zn 2.121", "Ga 2.387"], "the_replaced_atom's_bonds_ang": ["Ga 1.971", "Zn 1.993", "Zn 1.993", "Zn 1.993"], "atoms_near_the_dopant_ang": ["F 0.000 0.000 0.000", "Zn -1.805 1.042 -0.394", "Zn 1.805 1.042 -0.394", "Zn 0.000 -2.084 -0.394", "Ga 0.000 0.000 2.387", "O -1.590 0.918 2.050", "O 1.590 0.918 2.050", "O 0.000 -1.836 2.050", "O -1.659 0.958 -2.322", "O 1.659 0.958 -2.322", "O 0.000 -1.916 -2.322", "O 3.328 -0.011 0.209", "O -3.328 -0.011 0.209", "O -1.673 -2.877 0.209", "O 1.673 -2.877 0.209", "O 1.655 2.887 0.209", "O -1.655 2.887 0.209", "In 0.000 0.000 -3.380", "Zn 0.000 3.841 -0.367", "Zn -3.326 -1.920 -0.367", "Zn 3.326 -1.920 -0.367", "Ga 3.300 -0.007 2.185", "Ga -3.300 -0.007 2.185", "Ga -1.656 -2.854 2.185", "Ga 1.656 -2.854 2.185", "Ga 1.644 2.861 2.185", "Ga -1.644 2.861 2.185"], "other_forms": [{"energy_over_it_eV": 0.13, "site": "O 3a, beside 1 Ga and 3 In", "point_group": "3m", "keeps_the_site's_symmetry": true, "dopant's_move_ang": 0.02, "bonds_ang": ["Ga 2.205", "In 2.301", "In 2.301", "In 2.301"]}], "notes": ["Another site or form lies close, and the other methods might prefer it."]}, "lattice_strain": {"method": "r²SCAN in VASP 6.6.1 (our patched build): the doped cell's stress, less the undoped cell's and corrected for the plane waves' cutoff and the forces left on its atoms, over the host's stiffness. This is the strain that would free the cell, to first order, averaged over the dopant's orientations. It includes the free carriers' own effect. The bands below are at the undoped lattice, and the gap's further change is the undoped host's under this strain, in r²SCAN.", "known_error": "Against measured lattices, for 17 dopants in Si, Ge, diamond, GaAs, GaSb and two oxides, the median error in the strain over the dopants' density was 0.25 Å³, or 9%, with every sign right, which passed our check. In those oxides, Nb's in SrTiO₃ was 1% too large, and Sn's in In₂O₃ 37% too small. It has no layered host.", "mean_linear_strain_percent": 0.112, "by_axis_percent": {"across c": 0.066, "along c": 0.204}, "linear_strain_over_the_dopants'_density_ang3": 2.28, "gap's_further_change_eV": -0.015}, "bands": {"method": "Each method is a self-consistent run in VASP 6.6.1 (our patched build) on the structure above, with a Gaussian smearing of 0.08 eV and no spin–orbit coupling. Our own script unfolds its orbitals by projecting them on the host's Bloch states. A doped cell's band edge is where most of the weight of the host's edge state has gone, so the dopant's own states may lie in the gap beyond it. Where the dopant splits degenerate states, an edge or valley is the mean of those that fold onto one k-point of the cell. Changes are from the same cell with no dopant, and an edge's own shift is against the mean potential at the cores of the host's atoms beyond the dopant's neighbours. A share on an atom is that of the weight within all the atoms' spheres. Carriers count as free where over half of their orbital (or 35%, if that gives a whole number of them) lies on the host's few states nearest the edge, or nearly all on its nearest dozen, and the edge itself holds some. Two filled orbitals that share one such state evenly count as one. The plane waves reach 430 eV, with the PAW files F, Ga_d_GW, In_d_GW, O_GW and Zn_GW. The undoped host's Fermi surface for that many carriers comes from fine k-meshes of its primitive cell, in the same method, at 0 K, and gives the rigid bands' values. The unfolded band's shift and slope at one pair of k-points then give the values with the dopant, and those with the same carriers in a uniform background in its place. Those points lie away from the array's Bragg planes, on HSE06's surface for the nearest of 0.5, 1, 2 or 3 carriers in the cell. An ordered array also slows an orbital just by mixing in the host's states that it folds nearby, as a random alloy wouldn't. So the slope is divided by that which the same mixture of up to 14 of the nearest would have in the rigid bands. The Fermi level and the edges keep the array's repulsion between those states, except among nearly level ones, whose mean is taken. The optical mass is ne²/ε₀ωp², with ωp unscreened, so a measured plasma edge lies lower by about √ε∞. It has no enhancement by phonons. None of these functionals has the carriers' dynamical screening, which narrows a real doped crystal's gap, and only the hybrid has part of their exchange. The absorption edge is the lowest vertical transition that the carriers don't block, whether or not it's allowed, with no excitons or band tails. The band that holds no carriers is taken to shift as its edge does. The array folds host states near the conduction edge onto each other, and the dopant's self-consistent potential mixes them. The scattering potential is the root-mean-square matrix element between those that first become nearly level, about 0.80 eV from the edge and 0.50 Å⁻¹ apart, times the cell's volume. Where a second band is nearly level at the same wavevector, the mean includes the element with it too, which may be zero by symmetry. In the Born approximation the rate of scattering between them goes as its square. It isn't a mobility, and says nothing of scattering between other states. It's left out where the dopant mixes them strongly with further levels.", "known_error": "The masses missed our check against measured plasma energies: for 10 pairs of host and dopant, HSE06's median error was 32%, and the meta-GGAs' 19 to 34%. In HSE06, Mo in In₂O₃ got no mass, and counts as a miss. P in Ge was within 1%, Sn in In₂O₃ about 10% too light, C in GaAs 45% too heavy, and Nb in SrTiO₃ 65% too light. Two labs' masses for Al in ZnO themselves differ by a factor of 1.8. The rise of the absorption edge, or of the Fermi level over the valence edge, missed our check: for 10 donors in oxides and GaN, HSE06's was always above the measured one, by a median of 0.24 eV, or 82%, and the meta-GGAs' by 0.23 to 0.29 eV. It had the right order in 39 of the 41 pairs of one lab's samples that differ by over 0.05 eV. The gap's narrowing by carriers missed our check: for Si in β-Ga₂O₃ and Zn in GaAs, HSE06 gave only about 12% of that inferred from measurements, and the meta-GGAs about 5%. In our tests on F in ZnO and Al in Si, a cutoff of 620 eV with finer grids moved the meta-GGAs' change of gap, Fermi level and mass by at most 1%. For Al in 54 atoms of Si, a finer k-mesh moved HSE06's by 3%, 1% and under 1%. The array's shape matters. For 147 dopants in two shapes of cell, scaled to one concentration, r²SCAN's change of gap differed by a median of 0.012 eV (28% of it), and for one in ten by over 0.04 eV, or more than its own size. Between two shapes of cell, for 120 donors and acceptors in r²SCAN, the dopant's effect on the Fermi level differed by a median of 0.006 eV (2% of its depth), and for one in ten by over 0.04 eV (9%). Its effect on the mass differed by under 4% of the mass for nine in ten.", "r²SCAN, a meta-GGA": {"k_mesh": "3×3×3, through Γ", "spin": "It was run without spin.", "outcome": "Each dopant gives 1 free electron to the host's conduction band, or 4.9×10²⁰ cm⁻³.", "undoped_gap_eV": 1.749, "gap_change_eV": -0.006, "conduction_edge": {"shift_eV": -0.033, "weight_kept_percent": 99, "on_the_dopant_percent": 0.1}, "valence_edge": {"shift_eV": -0.027, "weight_kept_percent": 92, "on_the_dopant_percent": 0.1}, "free_electrons": {"with_the_dopant": {"fermi_level_above_the_conduction_edge_eV": 0.783, "fermi_level_above_the_valence_edge_eV": 2.526, "absorption_edge's_rise_eV": 0.78, "optical_mass_in_electron_masses": 0.355, "unscreened_plasma_energy_eV": 1.38}, "undoped_in_a_uniform_background": {"gap_change_eV": -0.001, "fermi_level_above_the_conduction_edge_eV": 0.789, "absorption_edge's_rise_eV": 0.791, "optical_mass_in_electron_masses": 0.353, "unscreened_plasma_energy_eV": 1.38}, "undoped_with_rigid_bands": {"fermi_level_above_the_conduction_edge_eV": 0.788, "absorption_edge's_rise_eV": 0.79, "optical_mass_in_electron_masses": 0.354, "optical_mass_by_axis": {"across c": 0.354, "along c": 0.354}, "unscreened_plasma_energy_eV": 1.38, "states_at_the_fermi_level_per_eV_cm3": 1.1e+21}}, "band_at_the_fermi_surface": {"slope_over_the_undoped_band's": 1.0, "with_only_the_seven_nearest_put_down_to_the_array": 1.0, "with_the_array's_own_slowing": 0.99, "weight_kept_percent": 99, "on_the_dopant_percent": 0.3, "on_the_replaced_atom_when_undoped_percent": 0.5}, "scattering_potential_for_electrons_eV_ang3": 49.0}, "TASK, a meta-GGA made for band gaps": {"k_mesh": "3×3×3, through Γ", "spin": "It was run without spin.", "outcome": "Each dopant gives 1 free electron to the host's conduction band, or 4.9×10²⁰ cm⁻³.", "undoped_gap_eV": 2.669, "gap_change_eV": -0.019, "conduction_edge": {"shift_eV": -0.052, "weight_kept_percent": 99, "on_the_dopant_percent": 0.1}, "valence_edge": {"shift_eV": -0.033, "weight_kept_percent": 92, "on_the_dopant_percent": 0.1}, "free_electrons": {"with_the_dopant": {"fermi_level_above_the_conduction_edge_eV": 0.711, "fermi_level_above_the_valence_edge_eV": 3.361, "absorption_edge's_rise_eV": 0.695, "optical_mass_in_electron_masses": 0.369, "unscreened_plasma_energy_eV": 1.35}, "undoped_in_a_uniform_background": {"gap_change_eV": -0.011, "fermi_level_above_the_conduction_edge_eV": 0.718, "absorption_edge's_rise_eV": 0.709, "optical_mass_in_electron_masses": 0.367, "unscreened_plasma_energy_eV": 1.36}, "undoped_with_rigid_bands": {"fermi_level_above_the_conduction_edge_eV": 0.714, "absorption_edge's_rise_eV": 0.716, "optical_mass_in_electron_masses": 0.369, "optical_mass_by_axis": {"across c": 0.366, "along c": 0.375}, "unscreened_plasma_energy_eV": 1.35, "states_at_the_fermi_level_per_eV_cm3": 1.2e+21}}, "band_at_the_fermi_surface": {"slope_over_the_undoped_band's": 1.0, "with_only_the_seven_nearest_put_down_to_the_array": 1.0, "with_the_array's_own_slowing": 1.0, "weight_kept_percent": 99, "on_the_dopant_percent": 0.2, "on_the_replaced_atom_when_undoped_percent": 0.4}, "scattering_potential_for_electrons_eV_ang3": 57.0}, "LAK, a meta-GGA made for gaps and bonding": {"k_mesh": "3×3×3, through Γ", "spin": "It was run without spin.", "outcome": "Each dopant gives 1 free electron to the host's conduction band, or 4.9×10²⁰ cm⁻³.", "undoped_gap_eV": 1.98, "gap_change_eV": -0.003, "conduction_edge": {"shift_eV": -0.031, "weight_kept_percent": 99, "on_the_dopant_percent": 0.2}, "valence_edge": {"shift_eV": -0.028, "weight_kept_percent": 92, "on_the_dopant_percent": 0.1}, "free_electrons": {"with_the_dopant": {"fermi_level_above_the_conduction_edge_eV": 0.757, "fermi_level_above_the_valence_edge_eV": 2.734, "absorption_edge's_rise_eV": 0.756, "optical_mass_in_electron_masses": 0.36, "unscreened_plasma_energy_eV": 1.37}, "undoped_in_a_uniform_background": {"gap_change_eV": 0.006, "fermi_level_above_the_conduction_edge_eV": 0.763, "absorption_edge's_rise_eV": 0.771, "optical_mass_in_electron_masses": 0.358, "unscreened_plasma_energy_eV": 1.37}, "undoped_with_rigid_bands": {"fermi_level_above_the_conduction_edge_eV": 0.762, "absorption_edge's_rise_eV": 0.764, "optical_mass_in_electron_masses": 0.359, "optical_mass_by_axis": {"across c": 0.357, "along c": 0.361}, "unscreened_plasma_energy_eV": 1.37, "states_at_the_fermi_level_per_eV_cm3": 1.2e+21}}, "band_at_the_fermi_surface": {"slope_over_the_undoped_band's": 1.0, "with_only_the_seven_nearest_put_down_to_the_array": 1.0, "with_the_array's_own_slowing": 0.99, "weight_kept_percent": 99, "on_the_dopant_percent": 0.2, "on_the_replaced_atom_when_undoped_percent": 0.4}, "scattering_potential_for_electrons_eV_ang3": 56.0}, "no_result": {"HSE06": "It wasn't run in this cell."}, "agreement": "The methods agree on the number of free carriers. At the undoped lattice the gap changes by no more than 0.01 eV in r²SCAN and LAK, and narrows in TASK. Against the rigid bands', the optical mass changes by no more than 8% in r²SCAN, TASK and LAK."}, "run_times": ["PBEsol relaxation of a doped cell in VASP, 14 runs (63 atoms): 323 to 832 s each on 8 vCPUs (AMD EPYC).", "r²SCAN relaxation of a doped cell in VASP, 11 runs (63 to 175 atoms): 1,316 to 15,278 s each on 32 vCPUs (AMD EPYC, Intel Xeon).", "r²SCAN bands of the doped cell in VASP (175 atoms): 5,622 s on 32 vCPUs (Intel Xeon).", "r²SCAN bands of the undoped cell in VASP (175 atoms): 2,347 s on 32 vCPUs (AMD EPYC).", "r²SCAN bands of the undoped cell with carriers in a uniform background in VASP (175 atoms): 4,016 s on 32 vCPUs (Intel Xeon).", "TASK bands of the doped cell in VASP (175 atoms): 38,722 s on 32 vCPUs (AMD EPYC).", "TASK bands of the undoped cell in VASP (175 atoms): 14,621 s on 32 vCPUs (AMD EPYC).", "TASK bands of the undoped cell with carriers in a uniform background in VASP (175 atoms): 7,512 s on 32 vCPUs (AMD EPYC).", "LAK bands of the doped cell in VASP (175 atoms): 10,541 s on 32 vCPUs (AMD EPYC).", "LAK bands of the undoped cell in VASP (175 atoms): 4,769 s on 32 vCPUs (AMD EPYC).", "LAK bands of the undoped cell with carriers in a uniform background in VASP (175 atoms): 3,983 s on 32 vCPUs (AMD EPYC).", "r²SCAN stress of the doped cell in VASP (175 atoms): 5,894 s on 32 vCPUs (Intel Xeon).", "r²SCAN stress of the undoped cell in VASP (175 atoms): 6,287 s on 32 vCPUs (AMD EPYC)."]}